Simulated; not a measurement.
{"material": "amorphous Si₄₁B₃₄Li₂₅ oxide", "nominal_atomic_percent": {"B": 13.85, "Li": 10.18, "O": 59.27, "Si": 16.7}, "how_its_cells_were_made": "The learned potential PET-MAD-S 1.6 cooled 6 melts of about 100 atoms (starting temperature 3900 to 4400 K) at 110 to 120 K/ps, with its pressure corrected to DFT's, to 45% of their starting temperature, and then to 300 K in a few ps. VASP, in r²SCAN+rVV10 without spin, then relaxed each glass's atoms and volume at 0 K. Springs kept the hot anions from pairing. So fast a quench leaves more disorder than a real glass has, and the composition may really crystallise or unmix.", "cell": "Number 5 of 6. One cell's values scatter about the glass's.", "atoms_in_the_cell": {"B": 14, "Li": 10, "O": 60, "Si": 17}, "structure": {"method": "A learned potential's quench, last relaxed in r²SCAN+rVV10 by our DFT code.", "cubic_cell_side_angstrom": 10.687, "positions_angstrom": {"B": [[1.49, 6.34, 1.0], [0.88, 1.42, 1.12], [5.23, 8.05, 9.39], [6.96, 5.34, 7.54], [10.17, 6.09, 2.07], [5.36, 3.77, 7.02], [3.71, 3.65, 3.03], [8.47, 3.89, 6.44], [4.8, 3.73, 0.54], [8.27, 1.91, 10.65], [4.73, 10.3, 10.44], [0.66, 6.23, 5.3], [5.85, 2.17, 5.29], [6.23, 1.61, 0.09]], "Li": [[8.75, 7.89, 1.34], [7.38, 6.09, 2.4], [8.49, 6.3, 4.81], [8.8, 4.24, 9.3], [7.67, 0.0, 5.96], [4.24, 2.48, 9.24], [10.31, 7.76, 3.93], [5.43, 5.18, 4.81], [1.02, 10.47, 3.48], [7.63, 10.46, 0.74]], "O": [[1.58, 9.36, 10.08], [9.1, 3.12, 0.15], [5.94, 0.21, 10.39], [1.54, 5.9, 10.42], [2.65, 1.62, 8.33], [7.9, 5.16, 6.49], [0.1, 2.16, 1.95], [2.55, 6.07, 1.81], [1.31, 1.84, 10.6], [1.68, 5.95, 6.21], [3.59, 0.23, 0.22], [3.36, 7.9, 6.9], [9.11, 0.74, 10.34], [5.7, 2.94, 8.05], [5.95, 4.56, 0.29], [2.92, 8.85, 1.68], [2.59, 1.13, 5.72], [4.35, 3.87, 1.9], [3.63, 4.04, 10.27], [5.34, 6.85, 9.96], [7.35, 5.52, 8.83], [8.42, 9.59, 2.03], [10.15, 6.7, 5.53], [7.63, 9.3, 4.5], [8.39, 3.22, 7.65], [5.65, 5.14, 7.12], [5.43, 8.77, 5.59], [3.13, 10.33, 3.74], [1.31, 0.19, 1.57], [5.68, 8.3, 8.11], [10.23, 9.61, 3.98], [1.36, 3.82, 8.92], [5.33, 8.93, 3.03], [8.95, 3.31, 5.32], [6.76, 1.62, 6.31], [3.21, 2.41, 3.46], [10.67, 1.54, 8.37], [3.29, 7.55, 3.88], [5.09, 1.07, 4.76], [1.6, 10.08, 7.48], [8.54, 0.95, 4.0], [1.09, 7.61, 8.18], [4.55, 9.01, 10.06], [8.63, 3.37, 2.78], [0.36, 7.02, 1.47], [4.97, 3.29, 5.82], [7.33, 1.64, 1.01], [3.05, 5.77, 8.37], [5.09, 2.35, 0.2], [7.66, 6.55, 0.56], [10.47, 4.79, 1.66], [8.22, 0.61, 7.84], [1.11, 6.07, 3.97], [7.25, 2.12, 9.57], [10.06, 9.62, 8.69], [9.18, 6.53, 2.84], [3.52, 4.81, 3.87], [6.61, 2.84, 4.25], [4.19, 10.37, 7.32], [6.59, 6.8, 4.13]], "Si": [[0.92, 9.14, 8.62], [2.35, 9.97, 0.66], [3.56, 1.12, 4.39], [2.64, 6.12, 3.43], [9.74, 3.37, 1.63], [6.29, 8.37, 4.26], [1.28, 2.22, 9.04], [2.28, 6.81, 7.41], [4.66, 8.83, 6.97], [9.51, 0.45, 8.8], [3.71, 8.92, 3.1], [2.46, 4.88, 9.58], [7.21, 2.03, 7.87], [6.58, 5.87, 10.33], [8.78, 10.04, 3.5], [2.77, 0.45, 7.18], [8.17, 2.53, 4.07]]}}, "density": {"method": "The volume that VASP's r²SCAN+rVV10 gave after the learned potential's quench.", "known_error": "It was 4% from the measured density (root mean square) in 45 oxide glasses and dense films.", "g_per_cm3": 2.26}, "thermal_conductivity": {"method": "Calculated by the harmonic theory of Allen and Feldman, in r²SCAN+rVV10 without spin, by our plane-wave PAW DFT code. That relaxed the cell's atoms again at its volume, to 0.003 eV/Å, and found its force constants by perturbation theory, at 500 eV and Γ. They were interpolated to 4×4×4 wavevectors, with the long-ranged forces of the Born charges. A mode's diffusivity sums its couplings to the others by the heat flux, and we gave that sum's delta function a Gaussian's standard deviation of 1.6 meV, which is four spacings of the lower half of the modes. The modes have Bose–Einstein statistics, and the structure is frozen at every temperature. Anharmonicity, the long free paths of sound waves, any electrons' heat and a film's interfaces are left out.", "known_error": "It usually reads low, and it failed its check on films. For about 55 bulk oxide glasses at room temperature, it gave a median 0.8 of the measured value, and 0.65 to 1.1 for eight in ten. About a quarter of those were measured as diffusivities, which we multiplied by our own heat capacities. For 19 oxide and nitride films the median was 0.8 too, but that range was 0.5 to 1.6, and it predicted the changes between one laboratory's films no better than assuming none. In–Zn and In–Ga–Zn oxides read 0.45 to 0.75, and no oxide of Hf or Zr could be checked. Other temperatures are nearly unchecked, and the cold values can be much lower still, as Si₃N₄'s was at 100 K.", "cautions": ["Some of these results are doubtful; see the notes after them."], "at_300_k_w_per_m_k": 0.868, "along_x_y_and_z_at_300_k_w_per_m_k": [0.733, 0.91, 0.961], "by_temperature_w_per_m_k": {"100 K": 0.416, "150 K": 0.586, "200 K": 0.709, "250 K": 0.799, "300 K": 0.868, "400 K": 0.965, "500 K": 1.03, "600 K": 1.07}, "notes_on_the_results": {"cautions": ["In this cell, some interpolated modes away from Γ are imaginary, and are left out."]}}, "dielectric_response": {"method": "Perturbation theory in r²SCAN+rVV10 by our DFT code, on a shifted 2×2×2 mesh, with the ions' part from the harmonic modes at Γ. One soft mode can dominate that part in a cell.", "known_error": "These weren't themselves checked against measurements. In 356 oxide cells both constants were a median 2% above those of a method in VASP, whose static constant erred by about 25% against measured oxides. That one was 1.6 to 1.8 times too high for five of nine films with much La or Zr, and only 0.4 to 0.6 of the four highest measured constants, those of Nb₂O₅, SrTa₂O₆, LaLuO₃ and a bismuth borate.", "electronic_dielectric_constant": 2.3, "static_dielectric_constant": 5.03, "mean_born_charges_e": {"B": 2.23, "Li": 1.05, "O": -1.61, "Si": 3.22}}, "run_times": ["r²SCAN+rVV10 relaxation, perturbation theory with a field and Allen–Feldman sums in our DFT code (101 atoms): 379 s on 16 vCPUs (AMD EPYC)."]}